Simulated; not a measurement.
{"material": "VB₂ on diamond(001)", "family": "contacts to diamond", "design": {"semiconductor": "diamond", "face": "(001)", "contact": "VB2", "termination": null}, "name": "VB₂ on diamond(001)", "semiconductor": "diamond", "semiconductor_face": "(001)", "contact": "VB2", "contact_structure": "relaxed from COD 2107290", "contact_space_group": "P6/mmm", "spin": "none, so any magnetic order is left out", "terminating_element": null, "segregated_element": null, "method": "Periodic cells of alternating semiconductor and contact, each with two interfaces and its own orientation of the contact, which takes the strain. The learned potential PET-MAD chose each cell's endings and arrangement. Our DFT code then relaxed all but the semiconductor's middle in r²SCAN (PAW, 480 eV). A barrier joins r²SCAN's Fermi level to the bulk's HSE06 band edges through the electrostatic potential in that middle, with spin–orbit coupling in the valence edge. It and the interface energy are means of the cell's two interfaces. The interface energy is against the bulk semiconductor and the strained contact, whose strain energy is the learned potential's, at the chemical potentials given, which are in the middle of any range that is left free, and against the pure element for any added atoms. That with no reservoir has each cell at the potentials that favour it least, of those that the two crystals allow. A relaxation has settled once its forces are under 0.12 eV/Å and the next step promises under 0.03 eV, or once they are under 0.35 eV/Å and two steps have gained under 0.03 eV.", "check_against_measurements": {"summary": "This method failed its comparison with measurements on such contacts. Against published hole barriers of 38 contacts on bare or terminated diamond, it was 0.62 eV off (root mean square), and 0.31 eV too high on average. The difference between two contacts or terminations was 0.66 eV off, which ties with the 0.67 eV of predicting none. Compounds and interface energies are unchecked. That comparison came before terminated faces were made to keep their order, and a rerun of most of those cases was no better. The calculated gap is 5.30 eV, against a measured 5.47 (as quoted by Baumann and Nemanich, Journal of Applied Physics 83, 2072, 1998). So these values are this method's, and aren't known to be a real contact's.", "properties": {}}, "notes": ["every interface is clean and at 0 K; the search lets the outer 3 to 4 Å of each crystal mix, which for a reactive metal can take up most or all of the contact, as that may be only 11 Å thick", "the search is short and can miss the lowest arrangement, and the barriers have no image lowering or band bending", "the k-mesh is shifted to leave out the zone's centre, so states at a band's very edge aren't sampled; a negative barrier means that the Fermi level lies in the band, and its size is rough", "VASP supplied the band edges' small steps from the k-mesh to the true extrema, and the spin–orbit shift"], "caution": "Some of these results are doubtful; see the notes after them.", "electron_barrier_eV": 4.35, "hole_barrier_eV": 0.95, "hse06_band_gap_eV": 5.3, "interface_energy_J_per_m2": 4.11, "interface_energy_with_no_reservoir_J_per_m2": 4.87, "values_are": "means over the cells", "cells_without_a_result": 0, "barrier_standard_error_eV": 0.26, "barrier_standard_error_is": "from these cells' scatter", "chemical_potentials_against_the_elements_eV": {"C": 0.0, "V": -1.16, "B": -0.58}, "cells": [{"contact_face": "(0001)", "contact_strains_percent": [1.2, -2.6], "area_angstrom2": 38.0, "formula": "C114B48V25", "electron_barrier_eV": 4.6, "hole_barrier_eV": 0.69, "interface_energy_J_per_m2": 4.08, "rough_electron_barriers_at_the_semiconductors_upper_and_lower_faces_from_the_field_in_its_middle_eV": [4.1, 5.11], "k_mesh": [6, 4, 1], "largest_force_eV_per_angstrom": 0.269, "relaxation_settled": true, "thickest_mixed_layer_angstrom": 0.0, "contact_atoms": 73, "contact_atoms_over_3.6_angstrom_from_the_semiconductors": 45, "structure_from_the_learned_potential": {"lattice_angstrom": [[-5.035, 0.0, 0.0], [-2.518, -7.553, 0.0], [-1.248, 2.239, 32.535]], "species": ["B", "B", "B", "B", "B", "B", "B", "B", "B", "B", "V", "V", "V", "V", "V", "B", "B", "B", "B", "B", "B", "B", "B", "C", "C", "C", "C", "C", "C", "C", "C", "C", "C", "C", "C", "C", "C", "C", "C", "C", "C", "C", "C", "C", "C", "C", "C", "C", "C", "C", "C", "C", "C", "C", "C", "C", "C", "C", "C", "C", "C", "C", "C", "C", "C", "C", "C", "C", "C", "C", "C", "C", "C", "C", "C", "C", "C", "C", "C", "C", "C", "C", "C", "C", "C", "C", "C", "C", "C", "C", "C", "C", "C", "C", "C", "C", "C", "C", "C", "C", "C", "C", "C", "C", "C", "C", "C", "C", "C", "C", "C", "C", "C", "C", "C", "C", "C", "C", "C", "C", "C", "C", "C", "C", "C", "C", "C", "C", "C", "C", "C", "C", "C", "C", "C", "C", "C", "V", "V", "V", "V", "V", "B", "B", "B", "B", "B", "B", "B", "B", "B", "B", "V", "V", "V", "V", "V", "B", "B", "B", "B", "B", "B", "B", "B", "B", "B", "V", "V", "V", "V", "V", "B", "B", "B", "B", "B", "B", "B", "B", "B", "B", "V", "V", "V", "V", "V"], "cartesian_positions_angstrom": [[-4.191, -2.266, -12.435], [-4.191, -5.29, -12.434], [-0.843, -2.267, -12.434], [-5.88, -5.289, -12.434], [-6.709, -6.803, -12.429], [-1.673, -0.753, -12.428], [-3.36, -0.753, -12.429], [-3.361, -6.802, -12.428], [-1.676, -3.778, -12.397], [-3.359, -3.778, -12.397], [-5.035, -3.778, -11.001], [-2.517, -2.198, -10.979], [-2.518, -5.359, -10.976], [-5.034, -6.77, -10.919], [-5.033, -0.785, -10.919], [-3.406, -0.803, -9.418], [-4.121, -5.108, -9.418], [-3.405, -6.754, -9.421], [-6.66, -6.752, -9.421], [-1.626, -0.805, -9.424], [-5.948, -5.105, -9.417], [-4.121, -2.451, -9.418], [-0.911, -2.449, -9.419], [-3.78, 0.002, -8.056], [-1.262, -0.006, -8.062], [-3.802, -4.599, -7.926], [-6.264, -4.593, -7.923], [-3.801, -2.957, -7.924], [-1.222, -2.952, -7.927], [-5.036, -7.484, -7.212], [-5.041, -0.062, -7.205], [-2.517, -4.943, -7.14], [-2.51, -2.607, -7.135], [-5.032, -4.924, -7.061], [-5.032, -2.636, -7.055], [-2.519, -1.259, -6.302], [-2.516, -6.281, -6.302], [-5.037, -1.301, -6.272], [-5.034, -6.259, -6.273], [-2.504, -3.778, -6.149], [-5.027, -3.783, -6.091], [-1.262, -1.264, -5.377], [-6.296, -6.285, -5.384], [-3.774, -6.279, -5.383], [-3.774, -1.261, -5.381], [-1.257, -3.775, -5.276], [-3.758, -3.771, -5.281], [-6.298, -7.55, -4.479], [-1.259, 0.01, -4.483], [-1.267, -2.505, -4.437], [-3.77, -5.038, -4.446], [-3.771, -2.506, -4.443], [-6.296, -5.046, -4.441], [-5.036, -5.036, -3.561], [-5.036, -2.518, -3.561], [-2.518, -5.036, -3.561], [-2.518, -2.518, -3.561], [-2.518, 0.0, -3.561], [0.0, 0.0, -3.561], [-5.036, -3.777, -2.67], [-5.036, -1.259, -2.67], [-2.518, -3.777, -2.67], [-2.518, -1.259, -2.67], [-5.036, -6.294, -2.67], [-2.518, -6.294, -2.67], [-3.777, -6.294, -1.78], [-3.777, -3.777, -1.78], [-6.294, -6.294, -1.78], [-6.294, -3.777, -1.78], [-1.259, -1.259, -1.78], [-3.777, -1.259, -1.78], [-3.777, -5.036, -0.89], [-3.777, -2.518, -0.89], [-6.294, -5.036, -0.89], [-1.259, -2.518, -0.89], [-1.259, 0.0, -0.89], [-3.777, 0.0, -0.89], [-2.518, -7.553, 0.0], [-2.518, -5.036, 0.0], [-5.036, -7.553, 0.0], [-5.036, -5.036, 0.0], [-5.036, -2.518, 0.0], [-2.518, -2.518, 0.0], [-2.518, -6.294, 0.89], [-2.518, -3.777, 0.89], [-5.036, -6.294, 0.89], [-5.036, -3.777, 0.89], [-5.036, -1.259, 0.89], [-2.518, -1.259, 0.89], [-3.777, -1.259, 1.78], [-6.294, -6.294, 1.78], [-1.259, -1.259, 1.78], [-3.777, -6.294, 1.78], [-3.777, -3.777, 1.78], [-1.259, -3.777, 1.78], [-6.294, -7.553, 2.67], [-6.294, -5.036, 2.67], [-3.777, -7.553, 2.67], [-3.777, -5.036, 2.67], [-3.777, -2.518, 2.67], [-1.259, -2.518, 2.67], [-2.518, -2.518, 3.561], [-5.036, -7.553, 3.561], [-5.036, -2.518, 3.561], [-2.518, -7.553, 3.561], [-2.518, -5.036, 3.561], [-5.036, -5.036, 3.561], [-2.509, -3.776, 4.453], [-5.039, -6.293, 4.449], [-2.505, -6.294, 4.445], [-5.024, -3.777, 4.458], [-5.033, -1.26, 4.449], [-2.518, -1.259, 4.452], [-1.258, -1.259, 5.332], [-3.77, -6.296, 5.33], [-3.764, -3.773, 5.344], [-1.253, -3.781, 5.344], [-6.292, -6.296, 5.349], [-3.777, -1.26, 5.338], [-3.774, -7.557, 6.201], [-3.768, -5.035, 6.222], [-1.261, -2.517, 6.23], [-6.29, -5.046, 6.236], [-3.766, -2.513, 6.231], [-6.289, -7.55, 6.243], [-5.03, -5.039, 7.149], [-2.512, -5.033, 7.145], [-5.032, -2.515, 7.143], [-2.515, -2.509, 7.144], [-2.529, -7.552, 7.14], [-2.5, -0.0, 7.141], [-5.016, -3.777, 7.994], [-2.527, -3.772, 7.99], [-2.602, -6.298, 7.999], [-5.129, -1.248, 8.0], [-2.428, -1.25, 8.004], [-4.936, -6.308, 8.002], [-3.768, -0.036, 9.512], [-6.283, -4.513, 9.549], [-3.766, -3.101, 9.565], [-1.251, -1.484, 9.669], [-3.766, -6.12, 9.672], [-2.92, -4.566, 11.015], [-4.614, -4.566, 11.015], [-2.095, -3.046, 11.017], [-5.44, -3.046, 11.017], [-0.392, -0.029, 11.029], [-2.109, -0.029, 11.029], [-4.601, -1.545, 11.052], [-2.936, -1.545, 11.053], [-2.082, -6.069, 11.052], [-5.453, -6.069, 11.053], [-6.286, -4.56, 12.566], [-3.768, -0.03, 12.569], [-3.768, -3.054, 12.568], [-1.25, -1.544, 12.58], [-3.768, -6.07, 12.582], [-5.441, -6.071, 14.068], [-2.923, -4.562, 14.064], [-5.441, -3.05, 14.064], [-2.923, -1.541, 14.068], [-0.406, -0.029, 14.066], [-2.094, -6.071, 14.068], [-4.612, -4.561, 14.065], [-2.094, -3.05, 14.064], [-4.612, -1.541, 14.068], [-2.094, -0.029, 14.066], [-3.767, -0.03, 15.576], [-3.767, -6.072, 15.581], [-6.285, -4.561, 15.579], [-3.767, -3.051, 15.576], [-1.25, -1.541, 15.578], [-5.44, -6.072, 17.085], [-2.922, -4.56, 17.084], [-5.44, -3.049, 17.084], [-2.922, -1.54, 17.088], [-0.404, -0.029, 17.085], [-2.093, -6.072, 17.085], [-4.61, -4.56, 17.085], [-2.093, -3.049, 17.085], [-4.611, -1.539, 17.088], [-2.093, -0.029, 17.085], [-3.766, -0.026, 18.583], [-3.766, -6.07, 18.586], [-6.284, -4.562, 18.586], [-3.766, -3.054, 18.584], [-1.248, -1.54, 18.581]]}, "structure_relaxed_in_r2scan": {"lattice_angstrom": [[-5.035, 0.0, 0.0], [-2.518, -7.553, 0.0], [-1.255, 2.236, 32.562]], "species": ["B", "B", "B", "B", "B", "B", "B", "B", "B", "B", "V", "V", "V", "V", "V", "B", "B", "B", "B", "B", "B", "B", "B", "C", "C", "C", "C", "C", "C", "C", "C", "C", "C", "C", "C", "C", "C", "C", "C", "C", "C", "C", "C", "C", "C", "C", "C", "C", "C", "C", "C", "C", "C", "C", "C", "C", "C", "C", "C", "C", "C", "C", "C", "C", "C", "C", "C", "C", "C", "C", "C", "C", "C", "C", "C", "C", "C", "C", "C", "C", "C", "C", "C", "C", "C", "C", "C", "C", "C", "C", "C", "C", "C", "C", "C", "C", "C", "C", "C", "C", "C", "C", "C", "C", "C", "C", "C", "C", "C", "C", "C", "C", "C", "C", "C", "C", "C", "C", "C", "C", "C", "C", "C", "C", "C", "C", "C", "C", "C", "C", "C", "C", "C", "C", "C", "C", "C", "V", "V", "V", "V", "V", "B", "B", "B", "B", "B", "B", "B", "B", "B", "B", "V", "V", "V", "V", "V", "B", "B", "B", "B", "B", "B", "B", "B", "B", "B", "V", "V", "V", "V", "V", "B", "B", "B", "B", "B", "B", "B", "B", "B", "B", "V", "V", "V", "V", "V"], "cartesian_positions_angstrom": [[-4.192, -2.264, -12.44], [-4.192, -5.288, -12.441], [-0.844, -2.264, -12.438], [-5.879, -5.288, -12.442], [-6.707, -6.798, -12.43], [-1.672, -0.754, -12.431], [-3.364, -0.754, -12.43], [-3.364, -6.798, -12.432], [-1.678, -3.776, -12.403], [-3.357, -3.775, -12.404], [-5.035, -3.774, -11.014], [-2.518, -2.194, -10.98], [-2.517, -5.361, -10.981], [-5.034, -6.792, -10.924], [-5.035, -0.758, -10.923], [-3.408, -0.797, -9.402], [-4.125, -5.128, -9.417], [-3.409, -6.752, -9.402], [-6.662, -6.75, -9.402], [-1.628, -0.797, -9.404], [-5.947, -5.127, -9.419], [-4.124, -2.421, -9.418], [-0.91, -2.42, -9.418], [-3.776, 0.005, -8.048], [-1.26, 0.002, -8.046], [-3.802, -4.591, -7.931], [-6.266, -4.597, -7.934], [-3.806, -2.952, -7.932], [-1.23, -2.959, -7.934], [-5.037, -7.483, -7.193], [-5.035, -0.062, -7.194], [-2.516, -4.95, -7.148], [-2.516, -2.608, -7.147], [-5.035, -4.92, -7.065], [-5.037, -2.629, -7.063], [-2.516, -1.269, -6.307], [-2.511, -6.282, -6.298], [-5.039, -1.3, -6.275], [-5.037, -6.247, -6.272], [-2.522, -3.779, -6.148], [-5.035, -3.775, -6.094], [-1.265, -1.265, -5.378], [-6.294, -6.283, -5.369], [-3.771, -6.287, -5.38], [-3.773, -1.268, -5.384], [-1.27, -3.772, -5.278], [-3.77, -3.777, -5.271], [-6.295, -7.558, -4.477], [-1.258, 0.002, -4.475], [-1.266, -2.506, -4.437], [-3.77, -5.047, -4.438], [-3.77, -2.506, -4.438], [-6.301, -5.036, -4.436], [-5.036, -5.036, -3.561], [-5.036, -2.518, -3.561], [-2.518, -5.036, -3.561], [-2.518, -2.518, -3.561], [-2.518, 0.0, -3.561], [0.0, 0.0, -3.561], [-5.036, -3.777, -2.67], [-5.036, -1.259, -2.67], [-2.518, -3.777, -2.67], [-2.518, -1.259, -2.67], [-5.036, -6.294, -2.67], [-2.518, -6.294, -2.67], [-3.777, -6.294, -1.78], [-3.777, -3.777, -1.78], [-6.294, -6.294, -1.78], [-6.294, -3.777, -1.78], [-1.259, -1.259, -1.78], [-3.777, -1.259, -1.78], [-3.777, -5.036, -0.89], [-3.777, -2.518, -0.89], [-6.294, -5.036, -0.89], [-1.259, -2.518, -0.89], [-1.259, 0.0, -0.89], [-3.777, 0.0, -0.89], [-2.518, -7.553, 0.0], [-2.518, -5.036, 0.0], [-5.036, -7.553, 0.0], [-5.036, -5.036, 0.0], [-5.036, -2.518, 0.0], [-2.518, -2.518, 0.0], [-2.518, -6.294, 0.89], [-2.518, -3.777, 0.89], [-5.036, -6.294, 0.89], [-5.036, -3.777, 0.89], [-5.036, -1.259, 0.89], [-2.518, -1.259, 0.89], [-3.777, -1.259, 1.78], [-6.294, -6.294, 1.78], [-1.259, -1.259, 1.78], [-3.777, -6.294, 1.78], [-3.777, -3.777, 1.78], [-1.259, -3.777, 1.78], [-6.294, -7.553, 2.67], [-6.294, -5.036, 2.67], [-3.777, -7.553, 2.67], [-3.777, -5.036, 2.67], [-3.777, -2.518, 2.67], [-1.259, -2.518, 2.67], [-2.518, -2.518, 3.561], [-5.036, -7.553, 3.561], [-5.036, -2.518, 3.561], [-2.518, -7.553, 3.561], [-2.518, -5.036, 3.561], [-5.036, -5.036, 3.561], [-2.516, -3.777, 4.452], [-5.033, -6.293, 4.451], [-2.518, -6.294, 4.451], [-5.033, -3.777, 4.449], [-5.034, -1.259, 4.448], [-2.517, -1.26, 4.45], [-1.256, -1.258, 5.344], [-3.775, -6.301, 5.349], [-3.775, -3.778, 5.344], [-1.255, -3.765, 5.344], [-6.293, -6.295, 5.342], [-3.776, -1.262, 5.338], [-3.771, -7.557, 6.233], [-3.779, -5.046, 6.228], [-1.259, -2.502, 6.236], [-6.294, -5.025, 6.22], [-3.777, -2.524, 6.228], [-6.294, -7.557, 6.217], [-5.043, -5.035, 7.147], [-2.513, -5.038, 7.144], [-5.03, -2.514, 7.152], [-2.524, -2.517, 7.152], [-2.5, -7.552, 7.14], [-2.53, 0.002, 7.135], [-5.04, -3.778, 7.993], [-2.517, -3.78, 7.994], [-2.506, -6.304, 8.008], [-5.022, -1.246, 8.008], [-2.534, -1.244, 8.006], [-5.049, -6.302, 8.008], [-3.774, -0.027, 9.541], [-6.291, -4.54, 9.551], [-3.774, -3.077, 9.553], [-1.257, -1.474, 9.635], [-3.774, -6.128, 9.648], [-2.926, -4.566, 10.998], [-4.622, -4.564, 10.998], [-2.103, -3.045, 11.0], [-5.445, -3.047, 11.0], [-0.395, -0.028, 11.015], [-2.116, -0.027, 11.015], [-4.61, -1.538, 11.062], [-2.937, -1.539, 11.06], [-2.091, -6.071, 11.065], [-5.456, -6.072, 11.068], [-6.291, -4.556, 12.554], [-3.774, -0.03, 12.572], [-3.773, -3.054, 12.548], [-1.256, -1.54, 12.57], [-3.772, -6.068, 12.574], [-5.446, -6.069, 14.07], [-2.928, -4.561, 14.064], [-5.447, -3.05, 14.062], [-2.928, -1.541, 14.068], [-0.411, -0.028, 14.07], [-2.1, -6.07, 14.07], [-4.617, -4.561, 14.063], [-2.1, -3.05, 14.063], [-4.618, -1.542, 14.067], [-2.098, -0.028, 14.07], [-3.773, -0.03, 15.588], [-3.772, -6.073, 15.584], [-6.29, -4.56, 15.58], [-3.772, -3.051, 15.582], [-1.256, -1.538, 15.588], [-5.446, -6.071, 17.098], [-2.928, -4.56, 17.101], [-5.446, -3.05, 17.093], [-2.928, -1.54, 17.103], [-0.41, -0.028, 17.096], [-2.099, -6.072, 17.102], [-4.617, -4.56, 17.097], [-2.1, -3.049, 17.095], [-4.618, -1.539, 17.102], [-2.1, -0.028, 17.095], [-3.773, -0.036, 18.604], [-3.773, -6.072, 18.598], [-6.291, -4.56, 18.602], [-3.773, -3.043, 18.602], [-1.254, -1.538, 18.598]]}}, {"contact_face": "(0001)", "contact_strains_percent": [-2.6, -3.6], "area_angstrom2": 50.7, "formula": "C160B56V35", "electron_barrier_eV": 4.09, "hole_barrier_eV": 1.21, "interface_energy_J_per_m2": 4.14, "k_mesh": [6, 4, 1], "largest_force_eV_per_angstrom": 0.25, "relaxation_settled": true, "thickest_mixed_layer_angstrom": 0.0, "contact_atoms": 91, "contact_atoms_over_3.6_angstrom_from_the_semiconductors": 49, "structure_from_the_learned_potential": {"lattice_angstrom": [[-5.035, 0.0, 0.0], [-2.518, -10.071, 0.0], [-1.253, 0.737, 32.14]], "species": ["V", "V", "V", "V", "V", "V", "V", "B", "B", "B", "B", "B", "B", "B", "B", "B", "B", "B", "B", "B", "B", "V", "V", "V", "V", "V", "V", "V", "C", "C", "C", "C", "C", "C", "C", "C", "C", "C", "C", "C", "C", "C", "C", "C", "C", "C", "C", "C", "C", "C", "C", "C", "C", "C", "C", "C", "C", "C", "C", "C", "C", "C", "C", "C", "C", "C", "C", "C", "C", "C", "C", "C", "C", "C", "C", "C", "C", "C", "C", "C", "C", "C", "C", "C", "C", "C", "C", "C", "C", "C", "C", "C", "C", "C", "C", "C", "C", "C", "C", "C", "C", "C", "C", "C", "C", "C", "C", "C", "C", "C", "C", "C", "C", "C", "C", "C", "C", "C", "C", "C", "C", "C", "C", "C", "C", "C", "C", "C", "C", "C", "C", "C", "C", "C", "C", "C", "C", "C", "C", "C", "C", "C", "C", "C", "C", "C", "C", "C", "C", "C", "C", "C", "C", "C", "C", "C", "C", "C", "C", "C", "C", "C", "C", "C", "C", "C", "C", "C", "C", "C", "C", "C", "C", "C", "C", "C", "C", "C", "C", "C", "C", "C", "C", "C", "C", "C", "C", "C", "V", "V", "V", "V", "V", "V", "V", "B", "B", "B", "B", "B", "B", "B", "B", "B", "B", "B", "B", "B", "B", "V", "V", "V", "V", "V", "V", "V", "B", "B", "B", "B", "B", "B", "B", "B", "B", "B", "B", "B", "B", "B", "V", "V", "V", "V", "V", "V", "V", "B", "B", "B", "B", "B", "B", "B", "B", "B", "B", "B", "B", "B", "B"], "cartesian_positions_angstrom": [[-5.033, -1.267, -13.501], [-2.515, -8.459, -13.488], [-5.033, -4.146, -13.487], [-5.033, -9.899, -13.489], [-2.515, -2.706, -13.489], [-2.515, -5.585, -13.477], [-5.033, -7.02, -13.476], [-1.687, -1.266, -11.966], [-3.339, -1.265, -11.966], [-4.204, -8.46, -11.945], [-3.362, -9.903, -11.946], [-6.7, -9.903, -11.946], [-5.859, -8.459, -11.945], [-1.686, -4.142, -11.945], [-4.182, -2.698, -11.944], [-3.341, -4.142, -11.944], [-0.844, -2.698, -11.944], [-4.193, -5.576, -11.917], [-3.352, -7.025, -11.917], [-6.711, -7.025, -11.918], [-5.87, -5.576, -11.917], [-5.03, -1.263, -10.561], [-2.512, -8.535, -10.539], [-5.03, -4.064, -10.538], [-2.514, -5.631, -10.441], [-5.03, -6.97, -10.441], [-5.03, -9.895, -10.403], [-2.512, -2.704, -10.398], [-1.177, -1.258, -8.899], [-3.858, -1.265, -8.896], [-3.694, -8.813, -8.889], [-1.18, -3.78, -8.887], [-3.855, -3.779, -8.887], [-6.376, -8.809, -8.882], [-6.301, -6.298, -8.877], [-3.769, -6.297, -8.875], [-1.253, 0.003, -8.04], [-3.783, -2.524, -8.037], [-6.293, -10.072, -8.041], [-1.258, -2.52, -8.041], [-3.778, -7.555, -8.033], [-1.253, -5.039, -8.034], [-6.293, -7.549, -8.027], [-3.772, -5.036, -8.032], [-2.512, -0.003, -7.132], [-2.52, -2.519, -7.128], [-5.033, -7.561, -7.118], [-5.032, 0.004, -7.107], [-5.04, -2.511, -7.107], [-2.51, -5.029, -7.119], [-2.521, -7.55, -7.114], [-5.032, -5.033, -7.111], [-2.515, -1.26, -6.244], [-5.036, -8.818, -6.232], [-2.512, -8.807, -6.229], [-2.517, -3.776, -6.234], [-5.039, -1.256, -6.228], [-5.03, -3.772, -6.234], [-2.516, -6.29, -6.235], [-5.037, -6.296, -6.234], [-6.293, -8.811, -5.337], [-1.264, -1.253, -5.339], [-3.771, -8.81, -5.337], [-3.776, -3.772, -5.341], [-1.254, -3.775, -5.34], [-3.775, -6.297, -5.343], [-3.772, -1.263, -5.34], [-6.297, -6.295, -5.342], [-6.29, -10.067, -4.451], [-6.294, -7.552, -4.452], [-3.774, -2.521, -4.442], [-3.776, -7.551, -4.447], [-1.262, -2.512, -4.449], [-6.292, -5.039, -4.449], [-3.777, -5.035, -4.45], [-3.78, -10.07, -4.447], [-5.036, -10.071, -3.561], [-5.036, -7.553, -3.561], [-5.036, -5.036, -3.561], [-2.518, -10.071, -3.561], [-2.518, -7.553, -3.561], [-2.518, -5.036, -3.561], [-2.518, -2.518, -3.561], [-5.036, -2.518, -3.561], [-5.036, -8.812, -2.67], [-5.036, -6.294, -2.67], [-5.036, -3.777, -2.67], [-2.518, -8.812, -2.67], [-2.518, -6.294, -2.67], [-2.518, -3.777, -2.67], [-2.518, -1.259, -2.67], [-5.036, -1.259, -2.67], [-1.259, -1.259, -1.78], [-3.777, -8.812, -1.78], [-3.777, -6.294, -1.78], [-3.777, -1.259, -1.78], [-6.294, -8.812, -1.78], [-6.294, -6.294, -1.78], [-1.259, -3.777, -1.78], [-3.777, -3.777, -1.78], [-3.777, -10.071, -0.89], [-3.777, -7.553, -0.89], [-3.777, -5.036, -0.89], [-3.777, 0.0, -0.89], [-6.294, -7.553, -0.89], [-6.294, -5.036, -0.89], [-1.259, -2.518, -0.89], [-3.777, -2.518, -0.89], [-5.036, -2.518, 0.0], [-2.518, -10.071, 0.0], [-2.518, -7.553, 0.0], [-2.518, -2.518, 0.0], [-5.036, -10.071, 0.0], [-5.036, -7.553, 0.0], [-5.036, -5.036, 0.0], [-2.518, -5.036, 0.0], [-5.036, -1.259, 0.89], [-2.518, -8.812, 0.89], [-2.518, -6.294, 0.89], [-2.518, -1.259, 0.89], [-5.036, -8.812, 0.89], [-5.036, -6.294, 0.89], [-5.036, -3.777, 0.89], [-2.518, -3.777, 0.89], [-3.777, -3.777, 1.78], [-3.777, -1.259, 1.78], [-6.294, -8.812, 1.78], [-1.259, -3.777, 1.78], [-1.259, -1.259, 1.78], [-3.777, -8.812, 1.78], [-3.777, -6.294, 1.78], [-6.294, -6.294, 1.78], [-3.777, -2.518, 2.67], [-6.294, -10.071, 2.67], [-6.294, -7.553, 2.67], [-1.259, -2.518, 2.67], [-3.777, -10.071, 2.67], [-3.777, -7.553, 2.67], [-3.777, -5.036, 2.67], [-1.259, -5.036, 2.67], [-2.518, -5.036, 3.561], [-2.518, -2.518, 3.561], [-5.036, -10.071, 3.561], [-5.036, -5.036, 3.561], [-5.036, -2.518, 3.561], [-2.518, -10.071, 3.561], [-2.518, -7.553, 3.561], [-5.036, -7.553, 3.561], [-2.515, -1.255, 4.454], [-5.033, -3.782, 4.451], [-2.517, -3.768, 4.452], [-5.032, -1.256, 4.459], [-5.035, -8.819, 4.452], [-2.521, -8.813, 4.45], [-5.028, -6.302, 4.436], [-2.527, -6.294, 4.441], [-1.259, -1.267, 5.339], [-1.258, -3.783, 5.337], [-3.774, -1.26, 5.338], [-6.298, -8.808, 5.337], [-3.78, -6.289, 5.344], [-3.775, -8.809, 5.341], [-6.294, -6.293, 5.334], [-3.777, -3.779, 5.346], [-1.254, -2.525, 6.198], [-6.298, -7.55, 6.218], [-6.293, -5.037, 6.212], [-3.778, -0.003, 6.21], [-1.257, 0.002, 6.221], [-3.771, -2.523, 6.223], [-3.779, -7.548, 6.225], [-3.775, -5.034, 6.228], [-2.524, -0.006, 7.136], [-5.028, 0.002, 7.137], [-5.036, -7.555, 7.143], [-2.518, -5.03, 7.14], [-2.521, -7.56, 7.15], [-5.046, -2.51, 7.127], [-5.038, -5.03, 7.147], [-2.495, -2.51, 7.132], [-5.111, -8.813, 7.988], [-5.038, -1.258, 7.978], [-2.512, -1.257, 7.982], [-2.446, -8.818, 7.995], [-2.438, -3.776, 7.988], [-5.108, -3.766, 7.989], [-5.114, -6.298, 8.002], [-2.439, -6.291, 8.002], [-3.769, -7.72, 9.506], [-3.768, -4.848, 9.509], [-1.25, -0.575, 9.541], [-3.767, -1.922, 9.544], [-1.251, -3.486, 9.64], [-6.287, -9.088, 9.642], [-6.288, -6.288, 9.665], [-4.608, -0.526, 11.018], [-2.93, -0.526, 11.019], [-5.449, -1.975, 11.018], [-2.089, -1.975, 11.019], [-4.596, -3.409, 11.046], [-5.438, -4.853, 11.048], [-2.941, -3.409, 11.047], [-2.1, -4.853, 11.049], [-5.438, -7.719, 11.049], [-2.1, -7.719, 11.049], [-4.596, -9.162, 11.048], [-2.942, -9.162, 11.049], [-4.596, -6.286, 11.07], [-2.943, -6.286, 11.072], [-3.769, -1.968, 12.581], [-1.252, -0.534, 12.581], [-3.77, -4.847, 12.594], [-3.77, -7.726, 12.594], [-1.252, -3.407, 12.592], [-6.287, -9.166, 12.592], [-6.287, -6.286, 12.605], [-5.449, -1.97, 14.094], [-2.931, -0.531, 14.094], [-2.931, -9.165, 14.098], [-5.45, -4.845, 14.102], [-2.931, -3.406, 14.099], [-5.45, -7.725, 14.102], [-2.93, -6.285, 14.106], [-2.088, -1.969, 14.094], [-4.606, -0.531, 14.094], [-4.607, -9.165, 14.099], [-2.088, -4.845, 14.102], [-4.607, -3.406, 14.099], [-2.088, -7.725, 14.102], [-4.607, -6.285, 14.106], [-1.251, -3.408, 15.622], [-3.769, -1.97, 15.621], [-1.251, -0.532, 15.617], [-6.286, -6.285, 15.627], [-3.769, -4.846, 15.624], [-6.286, -9.163, 15.623], [-3.769, -7.724, 15.621], [-5.449, -1.97, 17.141], [-2.929, -0.53, 17.137], [-2.931, -9.161, 17.142], [-5.448, -4.846, 17.149], [-2.93, -3.409, 17.145], [-5.447, -7.722, 17.145], [-2.93, -6.285, 17.149], [-2.087, -1.97, 17.141], [-4.606, -0.53, 17.138], [-4.604, -9.161, 17.142], [-2.087, -4.846, 17.149], [-4.606, -3.409, 17.145], [-2.088, -7.721, 17.145], [-4.605, -6.284, 17.149]]}, "structure_relaxed_in_r2scan": {"lattice_angstrom": [[-5.035, 0.0, 0.0], [-2.518, -10.071, 0.0], [-1.252, 0.708, 32.237]], "species": ["V", "V", "V", "V", "V", "V", "V", "B", "B", "B", "B", "B", "B", "B", "B", "B", "B", "B", "B", "B", "B", "V", "V", "V", "V", "V", "V", "V", "C", "C", "C", "C", "C", "C", "C", "C", "C", "C", "C", "C", "C", "C", "C", "C", "C", "C", "C", "C", "C", "C", "C", "C", "C", "C", "C", "C", "C", "C", "C", "C", "C", "C", "C", "C", "C", "C", "C", "C", "C", "C", "C", "C", "C", "C", "C", "C", "C", "C", "C", "C", "C", "C", "C", "C", "C", "C", "C", "C", "C", "C", "C", "C", "C", "C", "C", "C", "C", "C", "C", "C", "C", "C", "C", "C", "C", "C", "C", "C", "C", "C", "C", "C", "C", "C", "C", "C", "C", "C", "C", "C", "C", "C", "C", "C", "C", "C", "C", "C", "C", "C", "C", "C", "C", "C", "C", "C", "C", "C", "C", "C", "C", "C", "C", "C", "C", "C", "C", "C", "C", "C", "C", "C", "C", "C", "C", "C", "C", "C", "C", "C", "C", "C", "C", "C", "C", "C", "C", "C", "C", "C", "C", "C", "C", "C", "C", "C", "C", "C", "C", "C", "C", "C", "C", "C", "C", "C", "C", "C", "V", "V", "V", "V", "V", "V", "V", "B", "B", "B", "B", "B", "B", "B", "B", "B", "B", "B", "B", "B", "B", "V", "V", "V", "V", "V", "V", "V", "B", "B", "B", "B", "B", "B", "B", "B", "B", "B", "B", "B", "B", "B", "V", "V", "V", "V", "V", "V", "V", "B", "B", "B", "B", "B", "B", "B", "B", "B", "B", "B", "B", "B", "B"], "cartesian_positions_angstrom": [[-5.039, -1.246, -13.506], [-2.521, -8.442, -13.5], [-5.038, -4.124, -13.504], [-5.038, -9.882, -13.515], [-2.52, -2.692, -13.513], [-2.521, -5.572, -13.495], [-5.038, -7.0, -13.498], [-1.692, -1.249, -11.994], [-3.348, -1.249, -11.994], [-4.206, -8.442, -11.971], [-3.369, -9.884, -11.941], [-6.707, -9.883, -11.942], [-5.87, -8.442, -11.973], [-1.688, -4.127, -11.978], [-4.189, -2.685, -11.94], [-3.353, -4.126, -11.978], [-0.851, -2.685, -11.941], [-4.198, -5.561, -11.933], [-3.36, -7.007, -11.931], [-6.716, -7.008, -11.932], [-5.879, -5.562, -11.935], [-5.038, -1.249, -10.538], [-2.52, -8.513, -10.513], [-5.038, -4.062, -10.516], [-2.521, -5.603, -10.452], [-5.038, -6.951, -10.456], [-5.039, -9.862, -10.45], [-2.52, -2.712, -10.451], [-1.276, -1.259, -8.901], [-3.762, -1.26, -8.901], [-3.789, -8.824, -8.894], [-1.273, -3.766, -8.895], [-3.767, -3.765, -8.897], [-6.286, -8.822, -8.894], [-6.296, -6.294, -8.887], [-3.781, -6.294, -8.885], [-1.273, -0.002, -8.031], [-3.76, -2.516, -8.03], [-6.276, -10.073, -8.033], [-1.276, -2.516, -8.033], [-3.786, -7.555, -8.039], [-1.266, -5.035, -8.039], [-6.287, -7.555, -8.041], [-3.768, -5.031, -8.039], [-2.516, 0.007, -7.107], [-2.517, -2.52, -7.106], [-5.037, -7.546, -7.116], [-5.032, -0.008, -7.126], [-5.037, -2.51, -7.124], [-2.518, -5.045, -7.117], [-2.518, -7.568, -7.128], [-5.035, -5.029, -7.126], [-2.518, -1.256, -6.23], [-5.036, -8.806, -6.228], [-2.52, -8.817, -6.236], [-2.519, -3.782, -6.235], [-5.036, -1.258, -6.234], [-5.037, -3.775, -6.24], [-2.513, -6.303, -6.238], [-5.03, -6.291, -6.234], [-6.296, -8.811, -5.338], [-1.261, -1.26, -5.338], [-3.778, -8.815, -5.337], [-3.776, -3.774, -5.344], [-1.262, -3.778, -5.344], [-3.771, -6.29, -5.34], [-3.775, -1.26, -5.338], [-6.29, -6.291, -5.343], [-6.295, -10.071, -4.45], [-6.295, -7.55, -4.452], [-3.778, -2.519, -4.45], [-3.776, -7.552, -4.452], [-1.258, -2.52, -4.451], [-6.293, -5.034, -4.45], [-3.778, -5.03, -4.451], [-3.776, -10.073, -4.448], [-5.036, -10.071, -3.561], [-5.036, -7.553, -3.561], [-5.036, -5.036, -3.561], [-2.518, -10.071, -3.561], [-2.518, -7.553, -3.561], [-2.518, -5.036, -3.561], [-2.518, -2.518, -3.561], [-5.036, -2.518, -3.561], [-5.036, -8.812, -2.67], [-5.036, -6.294, -2.67], [-5.036, -3.777, -2.67], [-2.518, -8.812, -2.67], [-2.518, -6.294, -2.67], [-2.518, -3.777, -2.67], [-2.518, -1.259, -2.67], [-5.036, -1.259, -2.67], [-1.259, -1.259, -1.78], [-3.777, -8.812, -1.78], [-3.777, -6.294, -1.78], [-3.777, -1.259, -1.78], [-6.294, -8.812, -1.78], [-6.294, -6.294, -1.78], [-1.259, -3.777, -1.78], [-3.777, -3.777, -1.78], [-3.777, -10.071, -0.89], [-3.777, -7.553, -0.89], [-3.777, -5.036, -0.89], [-3.777, 0.0, -0.89], [-6.294, -7.553, -0.89], [-6.294, -5.036, -0.89], [-1.259, -2.518, -0.89], [-3.777, -2.518, -0.89], [-5.036, -2.518, 0.0], [-2.518, -10.071, 0.0], [-2.518, -7.553, 0.0], [-2.518, -2.518, 0.0], [-5.036, -10.071, 0.0], [-5.036, -7.553, 0.0], [-5.036, -5.036, 0.0], [-2.518, -5.036, 0.0], [-5.036, -1.259, 0.89], [-2.518, -8.812, 0.89], [-2.518, -6.294, 0.89], [-2.518, -1.259, 0.89], [-5.036, -8.812, 0.89], [-5.036, -6.294, 0.89], [-5.036, -3.777, 0.89], [-2.518, -3.777, 0.89], [-3.777, -3.777, 1.78], [-3.777, -1.259, 1.78], [-6.294, -8.812, 1.78], [-1.259, -3.777, 1.78], [-1.259, -1.259, 1.78], [-3.777, -8.812, 1.78], [-3.777, -6.294, 1.78], [-6.294, -6.294, 1.78], [-3.777, -2.518, 2.67], [-6.294, -10.071, 2.67], [-6.294, -7.553, 2.67], [-1.259, -2.518, 2.67], [-3.777, -10.071, 2.67], [-3.777, -7.553, 2.67], [-3.777, -5.036, 2.67], [-1.259, -5.036, 2.67], [-2.518, -5.036, 3.561], [-2.518, -2.518, 3.561], [-5.036, -10.071, 3.561], [-5.036, -5.036, 3.561], [-5.036, -2.518, 3.561], [-2.518, -10.071, 3.561], [-2.518, -7.553, 3.561], [-5.036, -7.553, 3.561], [-2.52, -1.258, 4.454], [-5.03, -3.776, 4.451], [-2.521, -3.777, 4.451], [-5.037, -1.259, 4.45], [-5.03, -8.812, 4.449], [-2.52, -8.812, 4.452], [-5.038, -6.295, 4.448], [-2.516, -6.294, 4.447], [-1.258, -1.262, 5.35], [-1.258, -3.781, 5.35], [-3.78, -1.258, 5.349], [-6.291, -8.809, 5.348], [-3.776, -6.294, 5.336], [-3.777, -8.818, 5.344], [-6.296, -6.295, 5.347], [-3.776, -3.774, 5.346], [-1.256, -2.528, 6.241], [-6.294, -7.546, 6.24], [-6.298, -5.045, 6.241], [-3.776, 0.008, 6.238], [-1.259, -0.005, 6.233], [-3.778, -2.513, 6.231], [-3.778, -7.556, 6.218], [-3.777, -5.034, 6.221], [-2.51, 0.003, 7.155], [-5.042, 0.0, 7.155], [-5.018, -7.554, 7.148], [-2.537, -5.036, 7.15], [-2.536, -7.551, 7.146], [-5.025, -2.52, 7.157], [-5.02, -5.037, 7.146], [-2.527, -2.519, 7.153], [-5.024, -8.801, 8.011], [-5.036, -1.26, 8.002], [-2.516, -1.257, 8.001], [-2.53, -8.803, 8.009], [-2.531, -3.785, 8.012], [-5.025, -3.788, 8.01], [-5.021, -6.295, 8.015], [-2.535, -6.295, 8.017], [-3.773, -7.754, 9.564], [-3.775, -4.835, 9.565], [-1.257, -0.595, 9.571], [-3.774, -1.943, 9.568], [-1.257, -3.485, 9.629], [-6.292, -9.105, 9.628], [-6.292, -6.299, 9.653], [-4.614, -0.539, 11.046], [-2.934, -0.539, 11.045], [-5.452, -1.985, 11.05], [-2.097, -1.986, 11.048], [-4.607, -3.42, 11.091], [-5.444, -4.861, 11.055], [-2.942, -3.421, 11.091], [-2.105, -4.862, 11.054], [-5.443, -7.734, 11.055], [-2.106, -7.734, 11.056], [-4.607, -9.175, 11.086], [-2.942, -9.176, 11.088], [-4.603, -6.297, 11.108], [-2.946, -6.298, 11.108], [-3.774, -1.974, 12.609], [-1.257, -0.546, 12.612], [-3.774, -4.854, 12.627], [-3.775, -7.736, 12.63], [-1.257, -3.422, 12.618], [-6.291, -9.175, 12.615], [-6.291, -6.3, 12.62], [-5.455, -1.981, 14.135], [-2.937, -0.542, 14.134], [-2.937, -9.176, 14.139], [-5.455, -4.858, 14.142], [-2.937, -3.418, 14.14], [-5.455, -7.736, 14.14], [-2.937, -6.297, 14.146], [-2.092, -1.981, 14.135], [-4.61, -0.542, 14.134], [-4.61, -9.176, 14.14], [-2.092, -4.857, 14.142], [-4.61, -3.418, 14.14], [-2.092, -7.735, 14.141], [-4.611, -6.297, 14.147], [-1.256, -3.419, 15.675], [-3.774, -1.979, 15.67], [-1.255, -0.546, 15.671], [-6.292, -6.292, 15.68], [-3.773, -4.859, 15.68], [-6.292, -9.168, 15.671], [-3.772, -7.741, 15.68], [-5.454, -1.981, 17.209], [-2.936, -0.541, 17.204], [-2.937, -9.174, 17.21], [-5.455, -4.857, 17.216], [-2.936, -3.42, 17.211], [-5.454, -7.733, 17.211], [-2.937, -6.296, 17.217], [-2.092, -1.98, 17.208], [-4.61, -0.541, 17.205], [-4.61, -9.173, 17.21], [-2.091, -4.857, 17.216], [-4.61, -3.419, 17.21], [-2.092, -7.733, 17.212], [-4.61, -6.296, 17.216]]}}], "notes_on_the_results": {"notes": ["at hole barriers under 0.59 eV the Fermi level is inside r²SCAN's own valence band, whose holes may hold the barrier up", "the search could add or remove atoms at the chemical potentials given, as if from a reservoir, and the interface energy includes what that gained; had the two crystals been their only source, with pure elements left over, the same cells would give 4.87 J/m², or less if those elements reacted in turn"]}, "run_times": ["structure search with the learned potential PET-MAD, 4 runs (156 to 251 atoms): 1,242 to 1,737 s each on 16 vCPUs (AMD EPYC).", "r²SCAN relaxation in our DFT code, 2 runs (187 to 251 atoms): 710 to 1,056 s each on 16 vCPUs (AMD EPYC).", "r²SCAN single point in our DFT code (187 atoms): 1,099 s on 16 vCPUs (AMD EPYC).", "r²SCAN single point in our DFT code (251 atoms): 190 s on 16 vCPUs (AMD EPYC)."]}